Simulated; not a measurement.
{"formula": "HfIrGe", "space_group": "P-62m", "property": "Bader charges", "method": {"name": "r²SCAN, with Bader's analysis of the density", "program": "our DFT code", "known_error": "In our tests on over 100 crystals, our DFT code's and VASP's mean charges of an element differed by 0.01 e in the median, and by about 0.3 e at most, in perchlorates, where our DFT code's match a calculation with all the electrons."}, "notes": ["Sites are numbered by element in the order of the structure's list, and are given only where an element's atoms differ by 0.05 e or more.", "A Bader charge is not an oxidation state: in a salt it's usually smaller, and in an alloy it also counts how the atoms share the space.", "Our own script averages the atoms' charges, and gives any maximum of the density on a bond between two like atoms of a non-metal or metalloid to those atoms.", "Electrons between the atoms, as in an electride, count as an atom's unless the density has a maximum there.", "The values leave out spin–orbit coupling."], "caution": "The crystal's structure or ground state is in some doubt; see the notes after the results.", "values": {"mean_charges_e": {"Hf": 1.83, "Ir": -1.73, "Ge": -0.09}, "charges_of_unlike_sites_e": {"Ir1": -1.41, "Ir2": -1.89}, "mean_basin_volumes_Å3": {"Hf": 12.9, "Ir": 22.2, "Ge": 15.8}}, "structure": {"cell": {"a": 6.99, "c": 3.609}, "sites": [["Hf", "3f", 0.3934, 0, 0], ["Ir", "1a", 0, 0, 0], ["Ir", "2d", "1/3", "2/3", 0.5], ["Ge", "3g", 0.7359, 0, 0.5]], "relaxed_in": "r²SCAN", "starting_structure": "a calculated one from the Open Quantum Materials Database"}, "ground_state": {"method": "r²SCAN", "program": "our DFT code", "energy_above_hull_meV_per_atom": 15, "magnetic_order": "none"}, "notes_on_the_results": {"notes": ["The remaining notes are on the crystal's structure and ground state.", "The crystal lies 15 meV per atom above another structure of this formula, one from the Materials Project in space group Pnma."]}, "run_times": {"this_property": ["Our DFT code, r²SCAN single point with Bader charges (9 atoms, 686 k-points): 50 s on 4 vCPUs (Intel Xeon)."]}}